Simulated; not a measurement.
{"material": "Nb₃Pb on Ge(110)", "family": "metallic compounds on silicon and germanium", "design": {"semiconductor": "Ge", "face": "(110)", "contact": "Nb3Pb"}, "name": "Nb₃Pb on Ge(110)", "semiconductor": "Ge", "semiconductor_face": "(110)", "contact": "Nb3Pb", "contact_structure": "relaxed from COD 1523834", "contact_space_group": "Pm-3n", "spin": "none, so any magnetic order is left out", "terminating_element": null, "segregated_element": null, "method": "Periodic cells of alternating semiconductor and contact, each with two interfaces and its own orientation of the contact, which takes the strain. The learned potential PET-MAD chose each cell's endings and arrangement. Our DFT code then relaxed all but the semiconductor's middle in r²SCAN (PAW, 480 eV). A barrier joins r²SCAN's Fermi level to the bulk's HSE06 band edges through the electrostatic potential in that middle, with spin–orbit coupling in the valence edge. It and the interface energy are means of the cell's two interfaces. The interface energy is against the bulk semiconductor and the strained contact, whose strain energy is the learned potential's, at the chemical potentials given, which are in the middle of any range that is left free, and against the pure element for any added atoms. That with no reservoir has each cell at the potentials that favour it least, of those that the two crystals allow. A relaxation has settled once its forces are under 0.12 eV/Å and the next step promises under 0.03 eV, or once they are under 0.35 eV/Å and two steps have gained under 0.03 eV.", "check_against_measurements": {"summary": "This method failed its comparison with measurements on such contacts. Against published barriers of 12 compound contacts on Si and Ge, half of them sputtered nitrides and most with one reading, it was 0.30 eV off (root mean square). The difference between two contacts was 0.36 eV off, which is worse than the 0.26 eV of predicting none, and had the right sign in only 7 of 18 pairs that differ by 0.2 eV or more. Three of the nitrides, including the worst miss, had an amorphous layer at the interface, which the calculation lacks, but it fails without them too. SiGe and interface energies are unchecked. So these values are this method's, and aren't known to be a real contact's.", "properties": {}}, "known_limit": "In the comparison with measurements, six of the seven contacts on Ge whose electron barriers were calculated under 0.35 eV measure 0.49 to 0.60 eV. So a low calculated electron barrier on Ge, or a high one for holes, is probably not a real contact's.", "notes": ["every interface is clean and at 0 K; the search lets the outer 3 to 4 Å of each crystal mix, which for a reactive metal can take up most or all of the contact, as that may be only 11 Å thick", "the search is short and can miss the lowest arrangement, and the barriers have no image lowering or band bending", "the k-mesh is shifted to leave out the zone's centre, so states at a band's very edge aren't sampled; a negative barrier means that the Fermi level lies in the band, and its size is rough", "VASP supplied the band edges' small steps from the k-mesh to the true extrema, and the spin–orbit shift"], "caution": "Some of these results are doubtful; see the notes after them.", "electron_barrier_eV": 0.53, "hole_barrier_eV": 0.12, "hse06_band_gap_eV": 0.65, "interface_energy_J_per_m2": 0.53, "interface_energy_with_no_reservoir_J_per_m2": 0.53, "values_are": "means over the cells", "cells_without_a_result": 0, "barrier_standard_error_eV": 0.09, "barrier_standard_error_is": "from these cells' scatter", "chemical_potentials_against_the_elements_eV": {"Ge": 0.0, "Nb": 0.03, "Pb": 0.03}, "cells": [{"contact_face": "(210)", "contact_strains_percent": [6.0, 0.6], "area_angstrom2": 68.3, "formula": "Ge78Nb38Pb11", "electron_barrier_eV": 0.36, "hole_barrier_eV": 0.29, "interface_energy_J_per_m2": 0.41, "rough_electron_barriers_at_the_semiconductors_upper_and_lower_faces_from_the_field_in_its_middle_eV": [0.28, 0.44], "k_mesh": [6, 2, 1], "largest_force_eV_per_angstrom": 0.206, "relaxation_settled": true, "thickest_mixed_layer_angstrom": 1.4, "contact_atoms": 49, "contact_atoms_over_3.6_angstrom_from_the_semiconductors": 29, "structure_from_the_learned_potential": {"lattice_angstrom": [[0.0, 5.676, 0.0], [-12.04, 0.0, 0.0], [0.159, -1.279, 40.133]], "species": ["Nb", "Nb", "Nb", "Nb", "Pb", "Nb", "Pb", "Nb", "Nb", "Pb", "Nb", "Nb", "Nb", "Nb", "Ge", "Ge", "Ge", "Ge", "Ge", "Ge", "Ge", "Ge", "Ge", "Ge", "Ge", "Ge", "Ge", "Ge", "Ge", "Ge", "Ge", "Ge", "Ge", "Ge", "Ge", "Ge", "Ge", "Ge", "Ge", "Ge", "Ge", "Ge", "Ge", "Ge", "Ge", "Ge", "Ge", "Ge", "Ge", "Ge", "Ge", "Ge", "Ge", "Ge", "Ge", "Ge", "Ge", "Ge", "Ge", "Ge", "Ge", "Ge", "Ge", "Ge", "Ge", "Ge", "Ge", "Ge", "Ge", "Ge", "Ge", "Ge", "Ge", "Ge", "Ge", "Ge", "Ge", "Ge", "Ge", "Ge", "Ge", "Ge", "Ge", "Ge", "Ge", "Ge", "Ge", "Ge", "Nb", "Nb", "Ge", "Ge", "Ge", "Nb", "Ge", "Nb", "Nb", "Pb", "Nb", "Nb", "Nb", "Pb", "Nb", "Pb", "Nb", "Nb", "Nb", "Nb", "Nb", "Pb", "Nb", "Nb", "Nb", "Pb", "Nb", "Nb", "Nb", "Pb", "Nb", "Nb", "Nb", "Pb", "Nb", "Nb", "Nb", "Pb", "Nb"], "cartesian_positions_angstrom": [[-0.251, 5.133, -16.718], [-3.26, 0.957, -16.597], [-9.305, 1.016, -16.565], [-0.332, 2.318, -16.584], [-6.26, 1.145, -16.638], [-5.112, 3.926, -16.069], [-9.922, 3.852, -15.563], [-2.792, 3.725, -14.758], [-7.515, 5.416, -14.451], [-1.361, 0.567, -14.263], [-7.7, 2.568, -14.253], [-4.463, 1.032, -14.157], [-10.488, 0.759, -14.132], [-0.226, 3.297, -13.919], [-5.505, 3.823, -13.456], [-2.526, 2.472, -12.435], [-6.311, 1.504, -12.407], [-3.718, 4.868, -12.254], [-8.694, 4.716, -12.268], [-9.976, 2.499, -12.239], [-11.254, 4.794, -12.1], [-2.03, 1.48, -10.159], [-6.045, 1.244, -10.015], [-11.97, 0.137, -10.01], [-8.108, 5.598, -9.994], [-3.956, 5.633, -9.948], [-9.971, 1.539, -9.95], [-1.969, 2.824, -8.07], [-6.034, 2.802, -8.073], [-0.014, 4.315, -8.052], [-3.992, 4.188, -8.0], [-8.037, 4.228, -7.992], [-10.053, 2.901, -7.966], [-2.007, 1.419, -6.02], [-10.033, 1.419, -6.02], [-6.02, 1.419, -6.02], [0.0, 0.0, -6.02], [-8.027, 0.0, -6.02], [-4.013, 0.0, -6.02], [0.0, 4.257, -4.013], [-8.027, 4.257, -4.013], [-4.013, 4.257, -4.013], [-10.033, 2.838, -4.013], [-6.02, 2.838, -4.013], [-2.007, 2.838, -4.013], [-10.033, 1.419, -2.007], [-6.02, 1.419, -2.007], [-2.007, 1.419, -2.007], [-8.027, 0.0, -2.007], [-4.013, 0.0, -2.007], [0.0, 0.0, -2.007], [-8.027, 4.257, 0.0], [-4.013, 4.257, 0.0], [0.0, 4.257, 0.0], [-6.02, 2.838, 0.0], [-2.007, 2.838, 0.0], [-10.033, 2.838, 0.0], [-6.02, 1.419, 2.007], [-2.007, 1.419, 2.007], [-10.033, 1.419, 2.007], [-4.013, 0.0, 2.007], [0.0, 0.0, 2.007], [-8.027, 0.0, 2.007], [-4.013, 4.257, 4.013], [0.0, 4.257, 4.013], [-8.027, 4.257, 4.013], [-2.007, 2.838, 4.013], [-10.033, 2.838, 4.013], [-6.02, 2.838, 4.013], [-2.007, 1.419, 6.02], [-10.033, 1.419, 6.02], [-6.02, 1.419, 6.02], [0.0, 0.0, 6.02], [-8.027, 0.0, 6.02], [-4.013, 0.0, 6.02], [-3.932, 4.215, 7.961], [-0.058, 4.215, 7.987], [-8.061, 4.267, 8.036], [-6.004, 2.89, 8.018], [-10.068, 2.854, 8.017], [-1.998, 2.72, 8.169], [-3.882, 5.657, 9.9], [-8.107, 0.127, 9.957], [-0.032, 5.592, 9.987], [-5.94, 1.456, 10.013], [-10.067, 1.614, 10.102], [-2.044, 1.565, 10.463], [-3.694, 4.129, 11.825], [-6.054, 5.224, 11.9], [-11.804, 1.414, 12.101], [-11.666, 4.096, 12.107], [-8.631, 4.984, 12.221], [-5.533, 2.3, 12.432], [-2.475, 2.437, 13.275], [-9.55, 2.303, 13.354], [-4.293, 5.737, 13.96], [-10.296, 5.395, 14.096], [-1.352, 5.429, 14.077], [-7.303, 3.826, 14.136], [-7.273, 1.002, 14.176], [-0.028, 2.627, 14.64], [-4.792, 2.739, 15.326], [-9.68, 2.534, 15.988], [-8.503, 5.326, 16.504], [-5.482, 5.486, 16.387], [-2.493, 1.191, 16.43], [-2.416, 4.034, 16.471], [-11.536, 5.404, 16.517], [-7.282, 2.482, 17.034], [-0.088, 2.545, 17.641], [-4.852, 2.563, 18.281], [-0.679, 5.384, 18.761], [-9.731, 3.964, 18.84], [-3.682, 5.409, 18.79], [-9.709, 1.142, 18.828], [-6.679, 5.421, 18.847], [-2.522, 2.571, 19.366], [-7.3, 2.58, 19.973], [-0.084, 2.567, 20.616], [-7.923, 5.414, 21.118], [-4.902, 3.994, 21.16], [-10.939, 5.411, 21.166], [-4.905, 1.162, 21.127], [-1.924, 5.371, 21.216], [-9.755, 2.574, 21.649], [-2.53, 2.52, 22.357], [-7.307, 2.676, 22.916]]}, "structure_relaxed_in_r2scan": {"lattice_angstrom": [[0.0, 5.676, 0.0], [-12.04, 0.0, 0.0], [0.09, -1.269, 40.053]], "species": ["Nb", "Nb", "Nb", "Nb", "Pb", "Nb", "Pb", "Nb", "Nb", "Pb", "Nb", "Nb", "Nb", "Nb", "Ge", "Ge", "Ge", "Ge", "Ge", "Ge", "Ge", "Ge", "Ge", "Ge", "Ge", "Ge", "Ge", "Ge", "Ge", "Ge", "Ge", "Ge", "Ge", "Ge", "Ge", "Ge", "Ge", "Ge", "Ge", "Ge", "Ge", "Ge", "Ge", "Ge", "Ge", "Ge", "Ge", "Ge", "Ge", "Ge", "Ge", "Ge", "Ge", "Ge", "Ge", "Ge", "Ge", "Ge", "Ge", "Ge", "Ge", "Ge", "Ge", "Ge", "Ge", "Ge", "Ge", "Ge", "Ge", "Ge", "Ge", "Ge", "Ge", "Ge", "Ge", "Ge", "Ge", "Ge", "Ge", "Ge", "Ge", "Ge", "Ge", "Ge", "Ge", "Ge", "Ge", "Ge", "Nb", "Nb", "Ge", "Ge", "Ge", "Nb", "Ge", "Nb", "Nb", "Pb", "Nb", "Nb", "Nb", "Pb", "Nb", "Pb", "Nb", "Nb", "Nb", "Nb", "Nb", "Pb", "Nb", "Nb", "Nb", "Pb", "Nb", "Nb", "Nb", "Pb", "Nb", "Nb", "Nb", "Pb", "Nb", "Nb", "Nb", "Pb", "Nb"], "cartesian_positions_angstrom": [[-0.265, 5.126, -16.715], [-3.311, 0.912, -16.582], [-9.307, 0.981, -16.522], [-0.332, 2.343, -16.599], [-6.279, 1.15, -16.621], [-5.108, 3.952, -16.044], [-9.959, 3.836, -15.542], [-2.792, 3.739, -14.703], [-7.597, 5.484, -14.406], [-1.381, 0.594, -14.307], [-7.71, 2.569, -14.263], [-4.462, 0.97, -14.13], [-10.516, 0.738, -14.086], [-0.242, 3.254, -13.913], [-5.583, 3.896, -13.394], [-2.659, 2.398, -12.42], [-6.268, 1.589, -12.376], [-3.731, 4.829, -12.228], [-8.76, 4.711, -12.226], [-9.967, 2.483, -12.212], [-11.306, 4.788, -12.08], [-2.017, 1.498, -10.141], [-6.057, 1.241, -9.997], [-11.976, 0.13, -9.982], [-8.127, 5.594, -9.977], [-3.942, 5.662, -9.936], [-9.974, 1.534, -9.931], [-1.98, 2.838, -8.057], [-6.034, 2.806, -8.067], [-0.017, 4.306, -8.033], [-3.998, 4.198, -8.0], [-8.035, 4.225, -7.984], [-10.051, 2.901, -7.957], [-2.007, 1.419, -6.02], [-10.033, 1.419, -6.02], [-6.02, 1.419, -6.02], [0.0, 0.0, -6.02], [-8.027, 0.0, -6.02], [-4.013, 0.0, -6.02], [0.0, 4.257, -4.013], [-8.027, 4.257, -4.013], [-4.013, 4.257, -4.013], [-10.033, 2.838, -4.013], [-6.02, 2.838, -4.013], [-2.007, 2.838, -4.013], [-10.033, 1.419, -2.007], [-6.02, 1.419, -2.007], [-2.007, 1.419, -2.007], [-8.027, 0.0, -2.007], [-4.013, 0.0, -2.007], [0.0, 0.0, -2.007], [-8.027, 4.257, 0.0], [-4.013, 4.257, 0.0], [0.0, 4.257, 0.0], [-6.02, 2.838, 0.0], [-2.007, 2.838, 0.0], [-10.033, 2.838, 0.0], [-6.02, 1.419, 2.007], [-2.007, 1.419, 2.007], [-10.033, 1.419, 2.007], [-4.013, 0.0, 2.007], [0.0, 0.0, 2.007], [-8.027, 0.0, 2.007], [-4.013, 4.257, 4.013], [0.0, 4.257, 4.013], [-8.027, 4.257, 4.013], [-2.007, 2.838, 4.013], [-10.033, 2.838, 4.013], [-6.02, 2.838, 4.013], [-2.007, 1.419, 6.02], [-10.033, 1.419, 6.02], [-6.02, 1.419, 6.02], [0.0, 0.0, 6.02], [-8.027, 0.0, 6.02], [-4.013, 0.0, 6.02], [-3.938, 4.214, 7.961], [-0.053, 4.22, 7.978], [-8.051, 4.266, 8.032], [-6.007, 2.886, 8.007], [-10.059, 2.862, 8.01], [-2.0, 2.725, 8.164], [-3.867, 5.657, 9.907], [-8.083, 0.132, 9.946], [-0.079, 5.573, 9.993], [-5.898, 1.458, 10.006], [-10.065, 1.593, 10.071], [-2.043, 1.596, 10.472], [-3.676, 4.102, 11.812], [-6.022, 5.232, 11.907], [-11.763, 1.384, 12.048], [-11.607, 4.039, 12.066], [-8.605, 4.962, 12.188], [-5.552, 2.302, 12.397], [-2.445, 2.41, 13.237], [-9.49, 2.293, 13.346], [-4.216, 5.723, 13.967], [-10.301, 5.377, 14.039], [-1.299, 5.443, 14.103], [-7.247, 3.874, 14.122], [-7.233, 0.987, 14.162], [-0.022, 2.626, 14.572], [-4.77, 2.718, 15.3], [-9.707, 2.508, 15.933], [-8.497, 5.31, 16.481], [-5.492, 5.488, 16.314], [-2.493, 1.164, 16.418], [-2.43, 4.011, 16.451], [-11.481, 5.363, 16.464], [-7.298, 2.433, 16.992], [-0.1, 2.516, 17.614], [-4.909, 2.553, 18.245], [-0.744, 5.346, 18.71], [-9.773, 3.964, 18.794], [-3.724, 5.391, 18.75], [-9.723, 1.126, 18.776], [-6.692, 5.457, 18.85], [-2.575, 2.542, 19.287], [-7.352, 2.605, 19.935], [-0.112, 2.609, 20.597], [-8.011, 5.435, 21.061], [-4.963, 3.988, 21.112], [-10.994, 5.442, 21.1], [-4.969, 1.155, 21.072], [-1.973, 5.357, 21.18], [-9.802, 2.608, 21.6], [-2.608, 2.498, 22.291], [-7.377, 2.707, 22.902]]}}, {"contact_face": "(100)", "contact_strains_percent": [6.0, -0.0], "area_angstrom2": 91.1, "formula": "Ge104Nb47Pb14", "electron_barrier_eV": 0.55, "hole_barrier_eV": 0.1, "interface_energy_J_per_m2": 0.58, "k_mesh": [4, 2, 1], "largest_force_eV_per_angstrom": 0.115, "relaxation_settled": true, "thickest_mixed_layer_angstrom": 3.1, "contact_atoms": 61, "contact_atoms_over_3.6_angstrom_from_the_semiconductors": 33, "structure_from_the_learned_potential": {"lattice_angstrom": [[-8.027, 0.0, 0.0], [-4.013, -11.351, 0.0], [-0.082, -1.462, 38.805]], "species": ["Nb", "Nb", "Nb", "Ge", "Nb", "Nb", "Pb", "Nb", "Nb", "Pb", "Nb", "Nb", "Ge", "Ge", "Ge", "Ge", "Nb", "Ge", "Ge", "Ge", "Ge", "Nb", "Ge", "Ge", "Ge", "Ge", "Ge", "Ge", "Ge", "Ge", "Ge", "Ge", "Ge", "Ge", "Ge", "Ge", "Ge", "Ge", "Ge", "Ge", "Ge", "Ge", "Ge", "Ge", "Ge", "Ge", "Ge", "Ge", "Ge", "Ge", "Ge", "Ge", "Ge", "Ge", "Ge", "Ge", "Ge", "Ge", "Ge", "Ge", "Ge", "Ge", "Ge", "Ge", "Ge", "Ge", "Ge", "Ge", "Ge", "Ge", "Ge", "Ge", "Ge", "Ge", "Ge", "Ge", "Ge", "Ge", "Ge", "Ge", "Ge", "Ge", "Ge", "Ge", "Ge", "Ge", "Ge", "Ge", "Ge", "Ge", "Ge", "Ge", "Ge", "Ge", "Ge", "Ge", "Ge", "Ge", "Ge", "Ge", "Ge", "Ge", "Ge", "Ge", "Ge", "Ge", "Ge", "Ge", "Ge", "Ge", "Ge", "Nb", "Ge", "Ge", "Ge", "Ge", "Ge", "Ge", "Nb", "Nb", "Pb", "Nb", "Pb", "Nb", "Nb", "Nb", "Pb", "Nb", "Nb", "Nb", "Nb", "Nb", "Nb", "Nb", "Nb", "Pb", "Pb", "Pb", "Nb", "Nb", "Nb", "Nb", "Nb", "Nb", "Pb", "Pb", "Pb", "Nb", "Nb", "Nb", "Nb", "Nb", "Nb", "Nb", "Nb", "Nb", "Nb", "Nb", "Nb", "Pb", "Pb", "Pb", "Nb", "Nb", "Nb"], "cartesian_positions_angstrom": [[-5.189, -3.918, -15.592], [-9.349, -7.592, -15.258], [-1.251, -0.056, -15.251], [-3.142, -5.685, -14.5], [-4.226, -8.433, -14.212], [-10.321, -10.501, -14.215], [-7.308, -2.081, -14.346], [-8.439, -4.835, -14.224], [-2.399, -3.018, -14.261], [-7.387, -9.628, -14.2], [-4.38, -1.229, -14.158], [-6.027, -6.414, -14.095], [-4.843, -4.113, -13.032], [-2.037, -0.694, -12.72], [-10.076, -8.354, -12.44], [-8.188, -6.626, -12.28], [-4.083, -10.339, -11.979], [-5.927, -0.746, -12.041], [-4.089, -6.766, -12.031], [-6.155, -8.302, -12.052], [-1.189, -3.282, -11.931], [-3.827, -2.307, -11.511], [-8.087, -1.294, -10.72], [-10.154, -9.798, -10.216], [-8.064, -11.287, -10.134], [-5.891, -3.998, -10.165], [-5.933, -9.93, -10.103], [-7.973, -5.52, -10.051], [-2.12, -4.26, -9.861], [-4.106, -5.666, -9.831], [-8.004, -1.446, -8.133], [-9.993, -8.521, -8.081], [-4.056, -1.347, -8.065], [-7.984, -7.055, -8.068], [-6.019, -8.543, -8.049], [-6.004, -2.845, -7.995], [-2.033, -2.763, -7.954], [-4.0, -7.179, -7.948], [-10.033, -9.932, -6.02], [-6.02, -9.932, -6.02], [-6.02, -4.257, -6.02], [-2.007, -4.257, -6.02], [-8.027, -5.676, -6.02], [-4.013, -5.676, -6.02], [-8.027, -11.351, -6.02], [-4.013, -11.351, -6.02], [-8.027, -7.095, -4.013], [-4.013, -7.095, -4.013], [-4.013, -1.419, -4.013], [-8.027, -1.419, -4.013], [-6.02, -2.838, -4.013], [-2.007, -2.838, -4.013], [-6.02, -8.514, -4.013], [-10.033, -8.514, -4.013], [-6.02, -4.257, -2.007], [-2.007, -4.257, -2.007], [-6.02, -9.932, -2.007], [-10.033, -9.932, -2.007], [-8.027, -11.351, -2.007], [-4.013, -11.351, -2.007], [-4.013, -5.676, -2.007], [-8.027, -5.676, -2.007], [-4.013, -1.419, 0.0], [-8.027, -1.419, 0.0], [-4.013, -7.095, 0.0], [-8.027, -7.095, 0.0], [-6.02, -8.514, 0.0], [-10.033, -8.514, 0.0], [-2.007, -2.838, 0.0], [-6.02, -2.838, 0.0], [-6.02, -9.932, 2.007], [-10.033, -9.932, 2.007], [-2.007, -4.257, 2.007], [-6.02, -4.257, 2.007], [-4.013, -5.676, 2.007], [-8.027, -5.676, 2.007], [-4.013, -11.351, 2.007], [-8.027, -11.351, 2.007], [-4.013, -7.095, 4.013], [-8.027, -7.095, 4.013], [-8.027, -1.419, 4.013], [-4.013, -1.419, 4.013], [-2.007, -2.838, 4.013], [-6.02, -2.838, 4.013], [-10.033, -8.514, 4.013], [-6.02, -8.514, 4.013], [-2.007, -4.257, 6.02], [-6.02, -4.257, 6.02], [-10.033, -9.932, 6.02], [-6.02, -9.932, 6.02], [-4.013, -11.351, 6.02], [-8.027, -11.351, 6.02], [-8.027, -5.676, 6.02], [-4.013, -5.676, 6.02], [-7.925, -7.138, 7.974], [-8.02, -1.465, 7.984], [-2.088, -2.745, 7.98], [-5.993, -8.597, 7.989], [-4.104, -1.367, 8.021], [-9.988, -8.488, 8.049], [-4.002, -7.143, 8.066], [-6.03, -2.904, 8.131], [-12.036, -11.298, 9.893], [-6.046, -9.969, 10.022], [-7.105, -6.006, 10.007], [-8.17, -11.288, 10.036], [-10.092, -9.768, 10.108], [-2.097, -3.855, 10.131], [-4.367, -6.601, 10.487], [-6.44, -3.312, 10.607], [-4.064, -3.722, 11.623], [-8.371, -4.667, 11.791], [-10.158, -6.536, 11.871], [-5.229, -1.295, 11.815], [-7.703, -7.598, 11.848], [-4.976, -8.66, 11.891], [-8.035, -0.536, 12.3], [-1.787, -2.43, 12.485], [-5.681, -5.644, 12.591], [-9.75, -9.176, 12.755], [-7.32, -10.891, 13.989], [-4.192, -2.461, 14.061], [-7.185, -3.404, 14.11], [-2.358, -4.479, 14.106], [-4.309, -9.994, 14.186], [-6.368, -8.097, 14.209], [-3.438, -7.204, 14.294], [-8.444, -6.332, 14.222], [-6.189, -0.497, 14.206], [-1.363, -1.544, 15.236], [-9.382, -9.11, 15.427], [-5.402, -5.374, 15.433], [-2.312, -6.272, 16.829], [-6.282, -2.495, 16.718], [-6.331, -10.093, 16.749], [-7.389, -7.229, 16.826], [-3.354, -3.441, 16.704], [-11.387, -11.03, 16.768], [-4.452, -8.192, 16.829], [-8.441, -4.355, 16.693], [-4.349, -0.579, 16.702], [-9.366, -9.142, 18.107], [-5.347, -5.337, 18.068], [-1.373, -1.548, 17.964], [-3.349, -7.278, 19.402], [-7.4, -3.414, 19.303], [-7.362, -11.034, 19.39], [-8.422, -6.283, 19.417], [-4.413, -2.508, 19.339], [-4.426, -10.115, 19.397], [-2.317, -4.382, 19.336], [-6.316, -0.582, 19.396], [-6.331, -8.191, 19.424], [-9.353, -9.133, 20.791], [-5.376, -5.326, 20.622], [-1.331, -1.531, 20.711], [-2.28, -6.276, 21.945], [-6.337, -2.487, 21.915], [-6.316, -10.11, 22.044], [-7.363, -7.262, 22.05], [-3.326, -3.384, 21.964], [-11.4, -11.001, 22.013], [-4.375, -8.152, 22.047], [-8.44, -4.38, 21.903], [-4.455, -0.59, 22.005]]}, "structure_relaxed_in_r2scan": {"lattice_angstrom": [[-8.027, 0.0, 0.0], [-4.013, -11.351, 0.0], [-0.076, -1.594, 38.756]], "species": ["Nb", "Nb", "Nb", "Ge", "Nb", "Nb", "Pb", "Nb", "Nb", "Pb", "Nb", "Nb", "Ge", "Ge", "Ge", "Ge", "Nb", "Ge", "Ge", "Ge", "Ge", "Nb", "Ge", "Ge", "Ge", "Ge", "Ge", "Ge", "Ge", "Ge", "Ge", "Ge", "Ge", "Ge", "Ge", "Ge", "Ge", "Ge", "Ge", "Ge", "Ge", "Ge", "Ge", "Ge", "Ge", "Ge", "Ge", "Ge", "Ge", "Ge", "Ge", "Ge", "Ge", "Ge", "Ge", "Ge", "Ge", "Ge", "Ge", "Ge", "Ge", "Ge", "Ge", "Ge", "Ge", "Ge", "Ge", "Ge", "Ge", "Ge", "Ge", "Ge", "Ge", "Ge", "Ge", "Ge", "Ge", "Ge", "Ge", "Ge", "Ge", "Ge", "Ge", "Ge", "Ge", "Ge", "Ge", "Ge", "Ge", "Ge", "Ge", "Ge", "Ge", "Ge", "Ge", "Ge", "Ge", "Ge", "Ge", "Ge", "Ge", "Ge", "Ge", "Ge", "Ge", "Ge", "Ge", "Ge", "Ge", "Ge", "Ge", "Nb", "Ge", "Ge", "Ge", "Ge", "Ge", "Ge", "Nb", "Nb", "Pb", "Nb", "Pb", "Nb", "Nb", "Nb", "Pb", "Nb", "Nb", "Nb", "Nb", "Nb", "Nb", "Nb", "Nb", "Pb", "Pb", "Pb", "Nb", "Nb", "Nb", "Nb", "Nb", "Nb", "Pb", "Pb", "Pb", "Nb", "Nb", "Nb", "Nb", "Nb", "Nb", "Nb", "Nb", "Nb", "Nb", "Nb", "Nb", "Pb", "Pb", "Pb", "Nb", "Nb", "Nb"], "cartesian_positions_angstrom": [[-5.207, -3.882, -15.558], [-9.294, -7.51, -15.202], [-1.236, -0.001, -15.186], [-3.121, -5.62, -14.5], [-4.305, -8.434, -14.161], [-10.347, -10.471, -14.165], [-7.326, -2.065, -14.311], [-8.448, -4.814, -14.193], [-2.34, -2.951, -14.264], [-7.411, -9.614, -14.171], [-4.455, -1.27, -14.083], [-6.069, -6.36, -14.118], [-4.864, -4.038, -13.022], [-2.126, -0.696, -12.666], [-10.054, -8.36, -12.435], [-8.18, -6.611, -12.272], [-4.137, -10.309, -11.994], [-6.005, -0.742, -11.972], [-4.045, -6.675, -12.109], [-6.138, -8.224, -12.026], [-1.274, -3.181, -11.863], [-3.909, -2.286, -11.377], [-8.135, -1.233, -10.631], [-10.175, -9.763, -10.234], [-8.064, -11.216, -10.16], [-5.922, -4.034, -10.164], [-5.948, -9.885, -10.087], [-7.971, -5.556, -10.029], [-2.092, -4.293, -9.842], [-4.114, -5.677, -9.871], [-8.006, -1.457, -8.098], [-10.0, -8.531, -8.071], [-4.065, -1.344, -8.082], [-7.988, -7.075, -8.05], [-6.007, -8.528, -8.025], [-6.008, -2.864, -8.006], [-2.041, -2.773, -7.949], [-3.994, -7.164, -7.95], [-10.033, -9.932, -6.02], [-6.02, -9.932, -6.02], [-6.02, -4.257, -6.02], [-2.007, -4.257, -6.02], [-8.027, -5.676, -6.02], [-4.013, -5.676, -6.02], [-8.027, -11.351, -6.02], [-4.013, -11.351, -6.02], [-8.027, -7.095, -4.013], [-4.013, -7.095, -4.013], [-4.013, -1.419, -4.013], [-8.027, -1.419, -4.013], [-6.02, -2.838, -4.013], [-2.007, -2.838, -4.013], [-6.02, -8.514, -4.013], [-10.033, -8.514, -4.013], [-6.02, -4.257, -2.007], [-2.007, -4.257, -2.007], [-6.02, -9.932, -2.007], [-10.033, -9.932, -2.007], [-8.027, -11.351, -2.007], [-4.013, -11.351, -2.007], [-4.013, -5.676, -2.007], [-8.027, -5.676, -2.007], [-4.013, -1.419, 0.0], [-8.027, -1.419, 0.0], [-4.013, -7.095, 0.0], [-8.027, -7.095, 0.0], [-6.02, -8.514, 0.0], [-10.033, -8.514, 0.0], [-2.007, -2.838, 0.0], [-6.02, -2.838, 0.0], [-6.02, -9.932, 2.007], [-10.033, -9.932, 2.007], [-2.007, -4.257, 2.007], [-6.02, -4.257, 2.007], [-4.013, -5.676, 2.007], [-8.027, -5.676, 2.007], [-4.013, -11.351, 2.007], [-8.027, -11.351, 2.007], [-4.013, -7.095, 4.013], [-8.027, -7.095, 4.013], [-8.027, -1.419, 4.013], [-4.013, -1.419, 4.013], [-2.007, -2.838, 4.013], [-6.02, -2.838, 4.013], [-10.033, -8.514, 4.013], [-6.02, -8.514, 4.013], [-2.007, -4.257, 6.02], [-6.02, -4.257, 6.02], [-10.033, -9.932, 6.02], [-6.02, -9.932, 6.02], [-4.013, -11.351, 6.02], [-8.027, -11.351, 6.02], [-8.027, -5.676, 6.02], [-4.013, -5.676, 6.02], [-7.922, -7.133, 7.984], [-8.035, -1.462, 7.99], [-2.111, -2.734, 7.932], [-5.972, -8.573, 7.992], [-4.111, -1.364, 8.006], [-9.993, -8.492, 8.032], [-3.988, -7.117, 8.087], [-6.032, -2.897, 8.099], [-12.033, -11.315, 9.925], [-6.031, -9.936, 10.024], [-7.437, -6.069, 10.13], [-8.121, -11.341, 10.05], [-10.046, -9.815, 10.064], [-2.119, -3.74, 10.121], [-4.178, -6.604, 10.551], [-6.456, -3.345, 10.528], [-4.095, -3.797, 11.583], [-8.434, -4.446, 11.79], [-9.958, -6.58, 11.754], [-5.224, -1.349, 11.806], [-7.585, -7.887, 11.818], [-4.862, -8.686, 11.896], [-7.995, -0.585, 12.328], [-1.939, -2.353, 12.589], [-5.773, -5.702, 12.418], [-9.78, -9.226, 12.686], [-7.338, -10.931, 14.046], [-4.256, -2.61, 14.065], [-7.184, -3.535, 14.153], [-2.296, -4.516, 14.145], [-4.313, -10.042, 14.205], [-6.362, -8.15, 14.19], [-3.414, -7.234, 14.221], [-8.499, -6.435, 14.167], [-6.156, -0.563, 14.214], [-1.322, -1.632, 15.217], [-9.412, -9.174, 15.401], [-5.402, -5.464, 15.382], [-2.293, -6.354, 16.795], [-6.264, -2.572, 16.716], [-6.294, -10.181, 16.773], [-7.395, -7.301, 16.799], [-3.354, -3.514, 16.721], [-11.371, -11.101, 16.792], [-4.457, -8.238, 16.753], [-8.453, -4.415, 16.707], [-4.327, -0.649, 16.68], [-9.379, -9.207, 18.081], [-5.379, -5.396, 18.004], [-1.383, -1.601, 17.948], [-3.38, -7.33, 19.36], [-7.392, -3.466, 19.301], [-7.366, -11.073, 19.392], [-8.481, -6.353, 19.366], [-4.452, -2.563, 19.324], [-4.457, -10.195, 19.388], [-2.274, -4.419, 19.347], [-6.286, -0.618, 19.424], [-6.297, -8.223, 19.399], [-9.368, -9.181, 20.78], [-5.382, -5.373, 20.599], [-1.322, -1.583, 20.73], [-2.308, -6.344, 21.898], [-6.369, -2.55, 21.931], [-6.332, -10.153, 22.072], [-7.397, -7.287, 21.984], [-3.389, -3.421, 21.953], [-11.411, -11.03, 22.015], [-4.425, -8.169, 22.016], [-8.508, -4.373, 21.883], [-4.494, -0.606, 21.969]]}}, {"contact_face": "(100)", "contact_strains_percent": [6.0, -0.0], "area_angstrom2": 91.1, "formula": "Ge106Nb57Pb17", "electron_barrier_eV": 0.68, "hole_barrier_eV": -0.03, "interface_energy_J_per_m2": 0.6, "depth_of_the_deepest_atom_whose_bonding_differs_from_the_bulks_angstrom": 4.1, "k_mesh": [6, 2, 1], "largest_force_eV_per_angstrom": 0.068, "relaxation_settled": true, "thickest_mixed_layer_angstrom": 1.8, "contact_atoms": 74, "contact_atoms_over_3.6_angstrom_from_the_semiconductors": 46, "structure_from_the_learned_potential": {"lattice_angstrom": [[0.0, 5.676, 0.0], [-16.053, 0.0, 0.0], [-7.512, 0.71, 42.475]], "species": ["Nb", "Nb", "Nb", "Nb", "Nb", "Nb", "Nb", "Nb", "Nb", "Pb", "Pb", "Pb", "Nb", "Nb", "Nb", "Ge", "Ge", "Ge", "Ge", "Ge", "Ge", "Ge", "Ge", "Ge", "Ge", "Ge", "Ge", "Nb", "Ge", "Ge", "Ge", "Ge", "Ge", "Ge", "Ge", "Ge", "Ge", "Ge", "Ge", "Ge", "Ge", "Ge", "Ge", "Ge", "Ge", "Ge", "Ge", "Ge", "Ge", "Ge", "Ge", "Ge", "Ge", "Ge", "Ge", "Ge", "Ge", "Ge", "Ge", "Ge", "Ge", "Ge", "Ge", "Ge", "Ge", "Ge", "Ge", "Ge", "Ge", "Ge", "Ge", "Ge", "Ge", "Ge", "Ge", "Ge", "Ge", "Ge", "Ge", "Ge", "Ge", "Ge", "Ge", "Ge", "Ge", "Ge", "Ge", "Ge", "Ge", "Ge", "Ge", "Ge", "Ge", "Ge", "Ge", "Ge", "Ge", "Ge", "Ge", "Ge", "Ge", "Ge", "Ge", "Ge", "Ge", "Ge", "Ge", "Ge", "Ge", "Ge", "Ge", "Ge", "Ge", "Ge", "Ge", "Ge", "Ge", "Ge", "Ge", "Ge", "Ge", "Nb", "Nb", "Pb", "Pb", "Nb", "Nb", "Nb", "Nb", "Nb", "Nb", "Ge", "Nb", "Nb", "Nb", "Nb", "Nb", "Nb", "Nb", "Nb", "Nb", "Pb", "Pb", "Pb", "Nb", "Nb", "Nb", "Pb", "Pb", "Pb", "Nb", "Nb", "Nb", "Nb", "Nb", "Nb", "Nb", "Nb", "Nb", "Nb", "Nb", "Nb", "Nb", "Nb", "Nb", "Pb", "Pb", "Pb", "Nb", "Nb", "Nb", "Pb", "Pb", "Pb", "Nb", "Nb", "Nb", "Nb", "Nb", "Nb"], "cartesian_positions_angstrom": [[-7.073, 3.436, -14.886], [-1.706, 3.447, -14.96], [-12.404, 3.605, -14.919], [-15.09, 5.058, -13.842], [-15.215, 2.178, -13.828], [-9.823, 4.848, -13.766], [-4.422, 1.988, -13.767], [-9.754, 2.02, -13.693], [-4.506, 4.83, -13.601], [-1.791, 0.537, -13.637], [-12.5, 0.827, -13.625], [-7.127, 0.588, -13.49], [-7.085, 3.4, -12.137], [-1.416, 3.3, -12.265], [-12.294, 3.788, -12.157], [-14.911, 3.798, -11.544], [-4.124, 3.276, -11.449], [-15.42, 1.085, -11.392], [-9.747, 3.18, -11.31], [-10.279, 0.406, -11.372], [-4.232, 0.691, -11.293], [-8.27, 5.139, -10.288], [-6.513, 1.631, -10.223], [-2.03, 1.613, -10.267], [-12.301, 5.471, -10.1], [-13.359, 2.029, -10.238], [-0.812, 4.989, -10.229], [-5.734, -1.006, -10.008], [-10.031, 2.677, -8.301], [-3.962, 4.331, -8.107], [-2.04, 2.764, -8.03], [-0.03, 4.21, -8.018], [-11.94, 4.272, -7.978], [-13.98, 2.889, -8.012], [-6.058, 2.784, -8.012], [-8.091, 4.206, -7.957], [-14.047, 1.419, -6.02], [-10.033, 1.419, -6.02], [-6.02, 1.419, -6.02], [-2.007, 1.419, -6.02], [-12.04, 0.0, -6.02], [-8.027, 0.0, -6.02], [-4.013, 0.0, -6.02], [0.0, 0.0, -6.02], [-12.04, 4.257, -4.013], [-8.027, 4.257, -4.013], [-4.013, 4.257, -4.013], [0.0, 4.257, -4.013], [-10.033, 2.838, -4.013], [-6.02, 2.838, -4.013], [-2.007, 2.838, -4.013], [-14.047, 2.838, -4.013], [-10.033, 1.419, -2.007], [-6.02, 1.419, -2.007], [-2.007, 1.419, -2.007], [-14.047, 1.419, -2.007], [-8.027, 0.0, -2.007], [-4.013, 0.0, -2.007], [0.0, 0.0, -2.007], [-12.04, 0.0, -2.007], [-8.027, 4.257, 0.0], [-4.013, 4.257, 0.0], [0.0, 4.257, 0.0], [-12.04, 4.257, 0.0], [-6.02, 2.838, 0.0], [-2.007, 2.838, 0.0], [-14.047, 2.838, 0.0], [-10.033, 2.838, 0.0], [-6.02, 1.419, 2.007], [-2.007, 1.419, 2.007], [-14.047, 1.419, 2.007], [-10.033, 1.419, 2.007], [-4.013, 0.0, 2.007], [0.0, 0.0, 2.007], [-12.04, 0.0, 2.007], [-8.027, 0.0, 2.007], [-4.013, 4.257, 4.013], [0.0, 4.257, 4.013], [-12.04, 4.257, 4.013], [-8.027, 4.257, 4.013], [-2.007, 2.838, 4.013], [-14.047, 2.838, 4.013], [-10.033, 2.838, 4.013], [-6.02, 2.838, 4.013], [-2.007, 1.419, 6.02], [-14.047, 1.419, 6.02], [-10.033, 1.419, 6.02], [-6.02, 1.419, 6.02], [0.0, 0.0, 6.02], [-12.04, 0.0, 6.02], [-8.027, 0.0, 6.02], [-4.013, 0.0, 6.02], [-6.004, 2.883, 7.957], [-1.992, 2.874, 7.968], [-10.088, 2.859, 8.01], [-3.995, 4.284, 8.03], [-15.998, 4.234, 8.03], [-8.047, 4.253, 8.042], [-12.1, 4.294, 8.093], [-14.034, 2.748, 8.181], [-5.989, 1.448, 9.898], [-1.954, 1.425, 9.907], [-10.053, 1.375, 9.97], [-7.99, 0.023, 10.029], [-16.022, 5.651, 10.024], [-3.976, 0.002, 10.064], [-12.105, 5.617, 10.218], [-14.087, 1.444, 10.44], [-6.016, 2.843, 11.884], [-10.019, 2.877, 11.902], [-1.868, 2.817, 11.898], [-3.939, 4.111, 12.038], [-12.333, 3.922, 12.114], [-7.694, 4.644, 12.259], [-0.156, 4.566, 12.238], [-14.585, 1.648, 13.233], [-1.252, 0.899, 13.35], [-6.485, 0.967, 13.406], [-9.185, 1.202, 13.522], [-11.848, 5.634, 13.874], [-3.89, 5.48, 14.073], [-14.27, 4.286, 14.128], [-9.566, 4.166, 14.206], [-1.101, 4.065, 15.547], [-6.669, 4.083, 15.577], [-13.238, 1.352, 15.665], [-15.86, 1.276, 15.662], [-7.913, 1.3, 15.798], [-2.455, 1.262, 15.763], [-5.281, 1.278, 15.788], [-10.637, 1.334, 15.846], [-11.913, 3.967, 15.874], [-3.872, 4.206, 16.785], [-14.472, 4.185, 16.878], [-9.341, 4.17, 16.952], [-6.523, 5.601, 18.23], [-1.201, 5.6, 18.19], [-11.917, 5.559, 18.233], [-6.552, 2.758, 18.28], [-1.185, 2.762, 18.257], [-11.909, 2.754, 18.31], [-9.229, 1.324, 18.392], [-3.861, 1.379, 18.312], [-14.571, 1.335, 18.31], [-9.235, 4.167, 19.589], [-3.866, 4.211, 19.474], [-14.574, 4.174, 19.551], [-6.532, 4.211, 20.876], [-1.2, 4.211, 20.868], [-11.911, 4.202, 20.919], [-7.826, 1.369, 20.948], [-2.475, 1.367, 20.9], [-13.209, 1.357, 20.94], [-10.627, 1.362, 20.962], [-5.244, 1.371, 20.904], [-15.949, 1.368, 20.926], [-9.221, 4.199, 22.261], [-3.863, 4.211, 22.224], [-14.588, 4.186, 22.267], [-6.538, 5.657, 23.486], [-1.2, 5.615, 23.521], [-11.908, 5.622, 23.548], [-6.541, 2.782, 23.494], [-1.191, 2.767, 23.502], [-11.914, 2.763, 23.547], [-9.226, 1.364, 23.553], [-3.858, 1.375, 23.521], [-14.581, 1.347, 23.576], [-9.242, 4.2, 24.811], [-3.853, 4.221, 24.799], [-14.574, 4.182, 24.847], [-6.533, 4.256, 26.08], [-1.198, 4.141, 26.139], [-11.911, 4.215, 26.176], [-7.849, 1.411, 26.169], [-2.497, 1.313, 26.177], [-13.225, 1.341, 26.246], [-10.632, 1.375, 26.155], [-5.241, 1.404, 26.129], [-15.956, 1.317, 26.214]]}, "structure_relaxed_in_r2scan": {"lattice_angstrom": [[0.0, 5.676, 0.0], [-16.053, 0.0, 0.0], [-7.463, 0.719, 42.408]], "species": ["Nb", "Nb", "Nb", "Nb", "Nb", "Nb", "Nb", "Nb", "Nb", "Pb", "Pb", "Pb", "Nb", "Nb", "Nb", "Ge", "Ge", "Ge", "Ge", "Ge", "Ge", "Ge", "Ge", "Ge", "Ge", "Ge", "Ge", "Nb", "Ge", "Ge", "Ge", "Ge", "Ge", "Ge", "Ge", "Ge", "Ge", "Ge", "Ge", "Ge", "Ge", "Ge", "Ge", "Ge", "Ge", "Ge", "Ge", "Ge", "Ge", "Ge", "Ge", "Ge", "Ge", "Ge", "Ge", "Ge", "Ge", "Ge", "Ge", "Ge", "Ge", "Ge", "Ge", "Ge", "Ge", "Ge", "Ge", "Ge", "Ge", "Ge", "Ge", "Ge", "Ge", "Ge", "Ge", "Ge", "Ge", "Ge", "Ge", "Ge", "Ge", "Ge", "Ge", "Ge", "Ge", "Ge", "Ge", "Ge", "Ge", "Ge", "Ge", "Ge", "Ge", "Ge", "Ge", "Ge", "Ge", "Ge", "Ge", "Ge", "Ge", "Ge", "Ge", "Ge", "Ge", "Ge", "Ge", "Ge", "Ge", "Ge", "Ge", "Ge", "Ge", "Ge", "Ge", "Ge", "Ge", "Ge", "Ge", "Ge", "Ge", "Nb", "Nb", "Pb", "Pb", "Nb", "Nb", "Nb", "Nb", "Nb", "Nb", "Ge", "Nb", "Nb", "Nb", "Nb", "Nb", "Nb", "Nb", "Nb", "Nb", "Pb", "Pb", "Pb", "Nb", "Nb", "Nb", "Pb", "Pb", "Pb", "Nb", "Nb", "Nb", "Nb", "Nb", "Nb", "Nb", "Nb", "Nb", "Nb", "Nb", "Nb", "Nb", "Nb", "Nb", "Pb", "Pb", "Pb", "Nb", "Nb", "Nb", "Pb", "Pb", "Pb", "Nb", "Nb", "Nb", "Nb", "Nb", "Nb"], "cartesian_positions_angstrom": [[-7.17, 3.415, -14.819], [-1.731, 3.448, -14.918], [-12.437, 3.64, -14.904], [-15.098, 5.049, -13.845], [-15.224, 2.206, -13.821], [-9.794, 4.834, -13.754], [-4.429, 1.993, -13.712], [-9.751, 2.04, -13.713], [-4.462, 4.817, -13.638], [-1.8, 0.566, -13.635], [-12.509, 0.85, -13.636], [-7.119, 0.577, -13.529], [-7.012, 3.379, -12.121], [-1.502, 3.369, -12.263], [-12.318, 3.835, -12.172], [-14.952, 3.883, -11.499], [-4.173, 3.354, -11.382], [-15.479, 1.127, -11.401], [-9.849, 2.996, -11.19], [-10.311, 0.345, -11.379], [-4.195, 0.587, -11.253], [-8.339, 5.06, -10.363], [-6.48, 1.602, -10.233], [-2.169, 1.728, -10.283], [-12.366, 5.487, -10.105], [-13.368, 2.083, -10.264], [-0.783, 4.996, -10.207], [-5.873, -1.051, -9.879], [-10.057, 2.741, -8.284], [-3.955, 4.372, -8.123], [-2.064, 2.781, -8.012], [-0.044, 4.199, -7.992], [-12.004, 4.294, -7.991], [-14.007, 2.876, -8.015], [-6.058, 2.74, -8.018], [-8.078, 4.219, -7.972], [-14.047, 1.419, -6.02], [-10.033, 1.419, -6.02], [-6.02, 1.419, -6.02], [-2.007, 1.419, -6.02], [-12.04, 0.0, -6.02], [-8.027, 0.0, -6.02], [-4.013, 0.0, -6.02], [0.0, 0.0, -6.02], [-12.04, 4.257, -4.013], [-8.027, 4.257, -4.013], [-4.013, 4.257, -4.013], [0.0, 4.257, -4.013], [-10.033, 2.838, -4.013], [-6.02, 2.838, -4.013], [-2.007, 2.838, -4.013], [-14.047, 2.838, -4.013], [-10.033, 1.419, -2.007], [-6.02, 1.419, -2.007], [-2.007, 1.419, -2.007], [-14.047, 1.419, -2.007], [-8.027, 0.0, -2.007], [-4.013, 0.0, -2.007], [0.0, 0.0, -2.007], [-12.04, 0.0, -2.007], [-8.027, 4.257, 0.0], [-4.013, 4.257, 0.0], [0.0, 4.257, 0.0], [-12.04, 4.257, 0.0], [-6.02, 2.838, 0.0], [-2.007, 2.838, 0.0], [-14.047, 2.838, 0.0], [-10.033, 2.838, 0.0], [-6.02, 1.419, 2.007], [-2.007, 1.419, 2.007], [-14.047, 1.419, 2.007], [-10.033, 1.419, 2.007], [-4.013, 0.0, 2.007], [0.0, 0.0, 2.007], [-12.04, 0.0, 2.007], [-8.027, 0.0, 2.007], [-4.013, 4.257, 4.013], [0.0, 4.257, 4.013], [-12.04, 4.257, 4.013], [-8.027, 4.257, 4.013], [-2.007, 2.838, 4.013], [-14.047, 2.838, 4.013], [-10.033, 2.838, 4.013], [-6.02, 2.838, 4.013], [-2.007, 1.419, 6.02], [-14.047, 1.419, 6.02], [-10.033, 1.419, 6.02], [-6.02, 1.419, 6.02], [0.0, 0.0, 6.02], [-12.04, 0.0, 6.02], [-8.027, 0.0, 6.02], [-4.013, 0.0, 6.02], [-6.002, 2.876, 7.953], [-2.002, 2.864, 7.962], [-10.077, 2.869, 7.993], [-3.999, 4.278, 8.027], [-16.017, 4.226, 8.018], [-8.036, 4.246, 8.027], [-12.093, 4.295, 8.084], [-14.04, 2.771, 8.181], [-5.991, 1.447, 9.898], [-1.977, 1.427, 9.912], [-10.034, 1.377, 9.934], [-7.983, 0.016, 10.012], [-16.073, 5.623, 10.018], [-3.991, 0.009, 10.048], [-12.08, 5.645, 10.19], [-14.125, 1.39, 10.378], [-6.014, 2.866, 11.866], [-9.964, 2.905, 11.831], [-1.905, 2.851, 11.885], [-3.956, 4.165, 12.038], [-12.26, 3.974, 12.1], [-7.692, 4.652, 12.249], [-0.15, 4.563, 12.255], [-14.614, 1.813, 13.094], [-1.18, 0.964, 13.303], [-6.546, 1.017, 13.379], [-9.195, 1.259, 13.503], [-11.832, 5.763, 13.784], [-3.884, 5.478, 14.131], [-14.196, 4.374, 14.104], [-9.665, 4.184, 14.109], [-1.095, 4.19, 15.497], [-6.685, 4.172, 15.547], [-13.222, 1.432, 15.542], [-15.859, 1.429, 15.586], [-7.919, 1.441, 15.756], [-2.444, 1.483, 15.665], [-5.292, 1.402, 15.729], [-10.623, 1.339, 15.796], [-11.893, 3.97, 15.876], [-3.866, 4.133, 16.692], [-14.476, 4.228, 16.782], [-9.336, 4.132, 16.893], [-6.509, 5.641, 18.206], [-1.177, 5.656, 18.161], [-11.906, 5.557, 18.224], [-6.539, 2.768, 18.228], [-1.169, 2.775, 18.19], [-11.889, 2.742, 18.276], [-9.224, 1.299, 18.374], [-3.841, 1.4, 18.249], [-14.541, 1.36, 18.234], [-9.216, 4.125, 19.551], [-3.849, 4.234, 19.409], [-14.574, 4.19, 19.461], [-6.522, 4.224, 20.815], [-1.188, 4.225, 20.803], [-11.908, 4.22, 20.874], [-7.782, 1.407, 20.908], [-2.436, 1.375, 20.825], [-13.179, 1.385, 20.864], [-10.652, 1.379, 20.931], [-5.253, 1.371, 20.837], [-15.965, 1.388, 20.844], [-9.226, 4.18, 22.224], [-3.86, 4.241, 22.148], [-14.584, 4.157, 22.205], [-6.498, 5.676, 23.429], [-1.168, 5.633, 23.455], [-11.882, 5.624, 23.514], [-6.525, 2.776, 23.427], [-1.142, 2.766, 23.442], [-11.884, 2.749, 23.499], [-9.191, 1.337, 23.522], [-3.824, 1.407, 23.457], [-14.548, 1.335, 23.51], [-9.228, 4.16, 24.754], [-3.832, 4.261, 24.727], [-14.561, 4.174, 24.781], [-6.521, 4.246, 25.999], [-1.188, 4.166, 26.06], [-11.915, 4.184, 26.128], [-7.803, 1.42, 26.14], [-2.47, 1.324, 26.118], [-13.199, 1.324, 26.179], [-10.644, 1.356, 26.098], [-5.227, 1.382, 26.053], [-15.952, 1.342, 26.126]]}}], "notes_on_the_results": {"notes": ["at hole barriers under 0.02 eV the Fermi level is inside r²SCAN's own valence band, whose holes may hold the barrier up", "in 2 of its 3 cells the two crystals have mixed, so the interface isn't abrupt: the barrier there is that of the mixed layer found, and not of the contact's own crystal and face, and the interface energy includes the heat of that reaction, as far as this thin cell and short search let it go"]}, "run_times": ["structure search with the learned potential PET-MAD, 4 runs (79 to 180 atoms): 453 to 810 s each on 16 vCPUs (AMD EPYC, Intel Xeon).", "r²SCAN relaxation in our DFT code, 2 runs (127 to 165 atoms): 504 to 580 s each on 16 vCPUs (AMD EPYC, Intel Xeon).", "r²SCAN single point in our DFT code (127 atoms): 948 s on 16 vCPUs (AMD EPYC).", "r²SCAN single point in our DFT code, 2 runs (165 to 180 atoms): 130 to 180 s each on 60 vCPUs (AMD EPYC).", "r²SCAN relaxation in our DFT code (180 atoms): 402 s on 60 vCPUs (Intel Xeon)."]}